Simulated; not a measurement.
{"formula": "InBF4", "space_group": "Pnma", "property": "pair of antisites", "of": {"defect": "B and In on each other's sites", "charge": 0}, "method": {"name": "r²SCAN supercell, relaxed in a fixed cell", "program": "dft", "known_error": "It wasn't checked against measurement; in our tests larger cells changed it by up to 0.52 eV, and may change it by more where the two atoms aren't neighbours or leave their sites."}, "notes": ["Only the neutral defect was calculated, though in a crystal with a gap a charged one may cost less.", "The remaining notes are on the crystal's structure and ground state.", "The gap of a halide in r²SCAN is typically 25 to 35% too narrow, by our tests."], "values": {"energy_to_exchange_two_nearby_atoms_eV": null}, "structure": {"cell": {"a": 9.054, "b": 5.606, "c": 7.282}, "sites": [["In", "4c", 0.184, 0.25, 0.1697], ["B", "4c", 0.0694, 0.25, 0.6844], ["F", "4c", 0.1858, 0.25, 0.557], ["F", "4c", 0.4333, 0.25, 0.9038], ["F", "8d", 0.0821, 0.0458, 0.7967]], "relaxed_in": "r²SCAN", "starting_structure": "a measured one from the Crystallography Open Database"}, "ground_state": {"method": "r²SCAN", "program": "dft", "energy_above_hull_meV_per_atom": 0, "magnetic_order": "none"}, "notes_on_the_results": {"notes": ["Its energy isn't settled. One In lies 7.3 Å away, about as far as the supercell reaches, yet its bond to one F, which is 4.8 Å from the defect, goes from 3.09 to 3.50 Å. So the distortion may be that of the defect and its copies together, and a lone one's may differ. In a supercell of 96 atoms that repeats every 11.6 Å, the calculation gave 3.38 eV for the exchange of B–In (3.59 Å). A lone swap's energy in this crystal may be very different, so nothing here counts as a value. A learned potential (PET-OMat) finds the crystal itself ready to distort, which may be its own error, so DFT started from the undistorted crystal. Other minima weren't looked for, and one may be lower. B–In (3.68 Å) doesn't count, since on relaxing one of the two atoms goes back to its own site."]}, "run_times": {"this_property": ["The learned potential PET-OMat, relaxations of a supercell with an antisite pair (96 atoms, 4 defect positions): 97 s on 16 vCPUs (Intel Xeon).", "r²SCAN relaxation in a fixed cell, 5 runs (96 atoms, 4 k-points): from 47 s (8 steps) to 4.3 min (40 steps) on 16 vCPUs (AMD EPYC), summing to 13 min.", "r²SCAN single point, 9 runs (96 atoms): from 33 s (4 k-points, spin-polarised) to 58 s (16 k-points) on 16 vCPUs (AMD EPYC), summing to 6.1 min.", "r²SCAN single point, 2 runs (24 atoms): 9 s (16 k-points) and 20 s (64 k-points) on 4 vCPUs (AMD EPYC).", "Together these used 5.5 vCPU-hours.", "Its runs, timed or not, include those on the perfect crystal."]}}